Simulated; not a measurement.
{"material": "amorphous Si₀.₇Ti₀.₃O₂ on InP", "family": "amorphous insulators on silicon, germanium and other cubic channels", "design": {"channel": "InP", "host": "Si", "guest": "Ti", "share": 0.3, "nitrogen": 0}, "what": "one periodic stack of amorphous Si₀.₇Ti₀.₃O₂ and InP(001), with two interfaces", "formula": "In48Ti15O112P40Si35", "method": "A stack is periodic, with two abrupt interfaces on InP(001), and has no native oxide, interlayer, hydrogen or fixed charge. Both of the channel's faces end in In. The insulator has just enough extra anions to take the electrons of the faces' cut bonds. The insulator was melted and quenched between the faces by the learned potential PET-MAD, with every mass set to 25 u, under restraints that keep the channel whole, its back bonds free of anions, the anions apart and the film unpolarised. Then r²SCAN relaxed it for up to about eight steps at one k-point, with the channel's inner planes held, and lined up the two sides by the potentials at their atoms. The insulator's edges are medians over 6 cells of the glass alone, which PET-MAD quenched and r²SCAN relaxed. They are from PBE0 with 1/ε∞ of exact exchange, in one snapshot of PET-MAD's zero-point and 300 K vibrations. The channel's edges are HSE06's at r²SCAN's lattice, with the valence edge raised as spin–orbit coupling raises r²SCAN's. The code is our DFT code, but for the channel's lattice and spin–orbit shift and the glass's ε∞, which are VASP's.", "check_against_measurements": {"summary": "This method failed its check, against internal photoemission from one group on 12 channels and photoemission from seven groups on silicon. Between channels, a change in the insulator's conduction edge over the channel's valence edge was 0.68 eV off (root mean square), where 0.5 was allowed and predicting no change gives 0.70. A change of insulator was 0.69 eV off for electrons, against 0.64, and 0.87 for holes, against 0.92. Without silica, both were about twice as far off as predicting no change. Against internal photoemission, the conduction edges of insulators other than silica lay 0.5 eV too low on silicon, on average, and 0.5 eV too high on germanium. Barriers for holes were 0.7 eV too high on average, and Al₂O₃'s and HfO₂'s on silicon 0.9 to 2.3 eV too high. Nine of the alloy channels weren't compared, SiGe among them. The channel's gap, which the barrier for electrons subtracts, is unchecked, as are the density, the permittivity and the bonds.", "properties": {}}, "caveats": ["The potential feels no long-range field, and it sets where the ions near the interface end up, and so the interface's dipole. Melting eight pairs again in r²SCAN moved their mean barriers by up to 0.7 eV, and the standard errors leave that out.", "A stack has a gap if r²SCAN gives it over 0.3 eV at its one k-point. The others are averaged in, and the mean is unsound if they are the majority.", "By our own rule, a cell is partly crystallised if its cations' strongest Bragg peak is over half a perfect crystal's. Glassy ones have 0.15 to 0.4 of it, and some lie between.", "The hybrid's gaps of these glasses can miss those of real films by about 2 eV either way. Silica's is 9.9 eV against a measured 8.9 (Afanas'ev and Stesmans, 2000)."], "this_stack": {"electron_barrier_ev": 2.581, "hole_barrier_ev": 3.302, "r2scan_gap_at_one_k_point_ev": 1.565}, "mean_of_all_stacks": {"electron_barrier_ev": 2.582, "hole_barrier_ev": 3.3, "percent_with_a_gap": 100.0}, "partly_crystallised": false, "strongest_bragg_peak_of_the_cations": 0.205, "mean_atom_of_the_channel_faces": {"bonds_to_insulator_anions": 2.562, "bonds_to_insulator_cations": 0.25, "bonds_along_the_face": 0.0, "share_with_under_four_bonds": 0.062}, "largest_force_left_ev_angstrom": 0.084, "quench_ps": 13.8, "structure_from_learned_potential": {"lattice_angstrom": [[11.81, 0.0, 0.0], [0.0, 11.81, 0.0], [0.0, 0.0, 32.705]], "sites_fractional": [["In", 0.9973, 0.9657, 0.4536], ["In", 0.2981, 0.2983, 0.4481], ["In", 0.0461, 0.5576, 0.4422], ["In", 0.2854, 0.7563, 0.4579], ["In", 0.497, 0.0372, 0.4485], ["In", 0.7395, 0.2356, 0.4483], ["In", 0.5257, 0.5277, 0.4458], ["In", 0.7202, 0.7469, 0.4426], ["P", 0.1356, 0.3906, 0.4078], ["P", 0.3742, 0.1482, 0.4008], ["P", 0.1402, 0.8682, 0.4082], ["P", 0.3779, 0.6284, 0.4047], ["P", 0.6347, 0.3767, 0.4038], ["P", 0.8926, 0.1287, 0.409], ["P", 0.6034, 0.8866, 0.402], ["P", 0.8789, 0.6368, 0.4057], ["In", 0.005, 0.2572, 0.3621], ["In", 0.2507, 0.0028, 0.3618], ["In", 0.0074, 0.7589, 0.3601], ["In", 0.2557, 0.5065, 0.3587], ["In", 0.5099, 0.2591, 0.3577], ["In", 0.7539, 0.003, 0.3636], ["In", 0.4976, 0.7514, 0.3584], ["In", 0.7598, 0.5034, 0.3607], ["P", 0.125, 0.125, 0.316], ["P", 0.375, 0.375, 0.316], ["P", 0.125, 0.625, 0.316], ["P", 0.375, 0.875, 0.316], ["P", 0.625, 0.125, 0.316], ["P", 0.875, 0.375, 0.316], ["P", 0.625, 0.625, 0.316], ["P", 0.875, 0.875, 0.316], ["In", 0.0, 0.0, 0.2708], ["In", 0.25, 0.25, 0.2708], ["In", 0.0, 0.5, 0.2708], ["In", 0.25, 0.75, 0.2708], ["In", 0.5, 0.0, 0.2708], ["In", 0.75, 0.25, 0.2708], ["In", 0.5, 0.5, 0.2708], ["In", 0.75, 0.75, 0.2708], ["P", 0.125, 0.375, 0.2257], ["P", 0.375, 0.125, 0.2257], ["P", 0.125, 0.875, 0.2257], ["P", 0.375, 0.625, 0.2257], ["P", 0.625, 0.375, 0.2257], ["P", 0.875, 0.125, 0.2257], ["P", 0.625, 0.875, 0.2257], ["P", 0.875, 0.625, 0.2257], ["In", 0.0, 0.25, 0.1806], ["In", 0.25, 0.0, 0.1806], ["In", 0.0, 0.75, 0.1806], ["In", 0.25, 0.5, 0.1806], ["In", 0.5, 0.25, 0.1806], ["In", 0.75, 0.0, 0.1806], ["In", 0.5, 0.75, 0.1806], ["In", 0.75, 0.5, 0.1806], ["P", 0.125, 0.125, 0.1354], ["P", 0.375, 0.375, 0.1354], ["P", 0.125, 0.625, 0.1354], ["P", 0.375, 0.875, 0.1354], ["P", 0.625, 0.125, 0.1354], ["P", 0.875, 0.375, 0.1354], ["P", 0.625, 0.625, 0.1354], ["P", 0.875, 0.875, 0.1354], ["In", 0.0031, 0.9983, 0.0873], ["In", 0.2476, 0.2498, 0.0911], ["In", 0.9971, 0.501, 0.0904], ["In", 0.2488, 0.7527, 0.0911], ["In", 0.5047, 0.9951, 0.0913], ["In", 0.7494, 0.2538, 0.0898], ["In", 0.505, 0.4991, 0.0902], ["In", 0.7539, 0.7425, 0.0875], ["P", 0.1276, 0.3798, 0.0472], ["P", 0.3683, 0.1131, 0.0484], ["P", 0.1259, 0.8635, 0.0417], ["P", 0.3833, 0.6354, 0.0482], ["P", 0.6321, 0.3817, 0.0448], ["P", 0.8822, 0.1369, 0.0446], ["P", 0.6255, 0.8719, 0.0449], ["P", 0.8684, 0.6028, 0.0403], ["In", 0.0131, 0.257, 0.9995], ["In", 0.2791, 0.9675, 0.0016], ["In", 0.999, 0.7237, 0.9984], ["In", 0.2549, 0.5115, 0.0074], ["In", 0.4888, 0.2517, 0.0122], ["In", 0.7487, 0.0076, 0.0053], ["In", 0.4976, 0.7532, 0.9982], ["In", 0.7785, 0.455, 0.9848], ["O", 0.0533, 0.0844, 0.5012], ["Ti", 0.0144, 0.746, 0.8773], ["O", 0.1442, 0.1075, 0.8833], ["Si", 0.9376, 0.314, 0.9116], ["O", 0.2575, 0.6163, 0.8193], ["O", 0.1415, 0.5089, 0.8942], ["O", 0.8977, 0.111, 0.7413], ["O", 0.1317, 0.6953, 0.7384], ["O", 0.0244, 0.3942, 0.5976], ["O", 0.4158, 0.261, 0.7013], ["O", 0.2002, 0.3596, 0.8339], ["O", 0.296, 0.3498, 0.9043], ["O", 0.4985, 0.3901, 0.6269], ["O", 0.3117, 0.8215, 0.7971], ["Si", 0.8156, 0.9415, 0.6128], ["O", 0.7732, 0.7135, 0.5632], ["Si", 0.222, 0.0451, 0.8493], ["Si", 0.5813, 0.2816, 0.6248], ["O", 0.2464, 0.9187, 0.8673], ["O", 0.8767, 0.9183, 0.7978], ["O", 0.2193, 0.6908, 0.6423], ["Si", 0.3844, 0.4086, 0.5999], ["O", 0.358, 0.7451, 0.5858], ["O", 0.4434, 0.3841, 0.4724], ["Ti", 0.8666, 0.9606, 0.7461], ["O", 0.6843, 0.2885, 0.6565], ["Ti", 0.4098, 0.4057, 0.9366], ["Ti", 0.1735, 0.0538, 0.6716], ["O", 0.0946, 0.1847, 0.5635], ["O", 0.8223, 0.3102, 0.7204], ["Ti", 0.6446, 0.7383, 0.8353], ["O", 0.3094, 0.5525, 0.9441], ["O", 0.9806, 0.8407, 0.501], ["O", 0.9615, 0.6464, 0.779], ["O", 0.3756, 0.3839, 0.9908], ["O", 0.2564, 0.008, 0.9404], ["Ti", 0.2621, 0.7505, 0.8444], ["Si", 0.8338, 0.9294, 0.844], ["Ti", 0.0959, 0.7747, 0.6341], ["O", 0.5696, 0.8584, 0.666], ["Si", 0.1861, 0.1269, 0.7656], ["O", 0.4768, 0.9645, 0.7972], ["O", 0.6339, 0.2712, 0.5776], ["O", 0.8562, 0.3625, 0.8759], ["Si", 0.4672, 0.0415, 0.8385], ["O", 0.2674, 0.0763, 0.5278], ["Si", 0.903, 0.4541, 0.6059], ["O", 0.6513, 0.6142, 0.4716], ["O", 0.3784, 0.7589, 0.8848], ["O", 0.6784, 0.1474, 0.907], ["O", 0.5638, 0.1361, 0.8331], ["O", 0.1287, 0.9247, 0.6474], ["O", 0.606, 0.6765, 0.7098], ["O", 0.2718, 0.3323, 0.6097], ["O", 0.8224, 0.9099, 0.4465], ["O", 0.4221, 0.3692, 0.5542], ["O", 0.7252, 0.3113, 0.9563], ["Si", 0.4397, 0.1448, 0.6761], ["O", 0.7621, 0.0078, 0.6508], ["O", 0.5056, 0.2808, 0.7759], ["O", 0.6979, 0.4842, 0.6947], ["O", 0.9143, 0.5899, 0.6024], ["O", 0.1201, 0.6052, 0.9724], ["Ti", 0.6453, 0.9759, 0.6872], ["O", 0.8239, 0.0628, 0.8557], ["O", 0.6226, 0.1251, 0.9848], ["O", 0.3078, 0.3727, 0.7619], ["O", 0.0356, 0.9828, 0.9391], ["Ti", 0.1278, 0.2831, 0.6085], ["Si", 0.1365, 0.0738, 0.9314], ["O", 0.073, 0.7568, 0.5783], ["O", 0.6854, 0.3181, 0.5066], ["O", 0.7204, 0.9318, 0.7313], ["Si", 0.3897, 0.268, 0.7506], ["Si", 0.8653, 0.6137, 0.8123], ["O", 0.3217, 0.1503, 0.76], ["O", 0.7301, 0.6521, 0.6421], ["O", 0.8304, 0.4834, 0.8095], ["Si", 0.3431, 0.6647, 0.6252], ["O", 0.831, 0.6582, 0.7144], ["Si", 0.804, 0.0975, 0.9026], ["Si", 0.8279, 0.2192, 0.7575], ["O", 0.1118, 0.4767, 0.7736], ["O", 0.7416, 0.5647, 0.9402], ["O", 0.8527, 0.2253, 0.5501], ["Ti", 0.9399, 0.1014, 0.5474], ["Si", 0.8238, 0.6912, 0.6092], ["Si", 0.3134, 0.9547, 0.5138], ["O", 0.5052, 0.2662, 0.944], ["O", 0.8441, 0.0309, 0.5128], ["O", 0.8117, 0.9837, 0.9324], ["O", 0.3917, 0.8651, 0.9674], ["O", 0.1433, 0.0596, 0.7251], ["O", 0.1594, 0.0496, 0.8053], ["Si", 0.6198, 0.6008, 0.923], ["O", 0.132, 0.6522, 0.4845], ["Si", 0.6104, 0.2295, 0.8016], ["Ti", 0.9777, 0.7147, 0.7216], ["O", 0.9026, 0.1812, 0.9186], ["Si", 0.9247, 0.9067, 0.9464], ["O", 0.3959, 0.7112, 0.5047], ["O", 0.9595, 0.7741, 0.9366], ["Si", 0.7472, 0.3114, 0.5523], ["Ti", 0.5106, 0.3026, 0.5153], ["Ti", 0.0888, 0.7671, 0.524], ["Si", 0.4383, 0.8393, 0.781], ["Si", 0.1847, 0.3677, 0.785], ["O", 0.6899, 0.8615, 0.5047], ["Si", 0.6349, 0.2167, 0.9467], ["O", 0.4765, 0.9707, 0.8816], ["O", 0.01, 0.6935, 0.6677], ["O", 0.0653, 0.3114, 0.8947], ["O", 0.9391, 0.3749, 0.957], ["O", 0.0997, 0.7547, 0.8302], ["Si", 0.7538, 0.9709, 0.4836], ["Ti", 0.3664, 0.8921, 0.9091], ["Si", 0.1603, 0.1574, 0.52], ["O", 0.3245, 0.0761, 0.6658], ["Ti", 0.1264, 0.6286, 0.7863], ["O", 0.2101, 0.8628, 0.5137], ["Si", 0.6831, 0.8114, 0.5521], ["O", 0.668, 0.0716, 0.4687], ["O", 0.5018, 0.173, 0.6322], ["O", 0.6783, 0.3264, 0.827], ["O", 0.5283, 0.4953, 0.9246], ["O", 0.3551, 0.9428, 0.4664], ["Si", 0.1777, 0.3801, 0.8817], ["O", 0.6302, 0.6357, 0.8747], ["O", 0.7131, 0.9209, 0.5799], ["O", 0.4759, 0.1702, 0.498], ["O", 0.8887, 0.891, 0.9942], ["O", 0.9155, 0.0184, 0.592], ["O", 0.1945, 0.269, 0.4967], ["O", 0.5235, 0.7497, 0.8023], ["O", 0.7122, 0.8707, 0.8514], ["O", 0.3447, 0.1048, 0.8427], ["O", 0.5342, 0.0738, 0.7009], ["O", 0.5622, 0.7553, 0.5578], ["O", 0.8728, 0.8176, 0.6221], ["Si", 0.187, 0.5989, 0.928], ["O", 0.165, 0.717, 0.9034], ["O", 0.8034, 0.4227, 0.5721], ["O", 0.8795, 0.2748, 0.7988], ["Si", 0.719, 0.6199, 0.6914], ["O", 0.8665, 0.4106, 0.6504], ["O", 0.1277, 0.1718, 0.9649], ["Si", 0.8116, 0.3612, 0.8292], ["O", 0.6997, 0.1773, 0.7685], ["O", 0.1085, 0.1843, 0.6482], ["Si", 0.5083, 0.7597, 0.6933], ["O", 0.3508, 0.538, 0.6066], ["O", 0.754, 0.6868, 0.8024], ["O", 0.9189, 0.6409, 0.8575], ["O", 0.1258, 0.25, 0.769], ["Si", 0.4314, 0.7755, 0.5461], ["O", 0.9344, 0.8791, 0.8723], ["O", 0.4452, 0.8219, 0.7312], ["O", 0.4303, 0.6879, 0.662], ["O", 0.4165, 0.9142, 0.542], ["O", 0.5734, 0.7104, 0.9467], ["Si", 0.7675, 0.3734, 0.682], ["O", 0.9592, 0.8671, 0.7196]]}, "structure_after_r2scan": {"lattice_angstrom": [[11.81, 0.0, 0.0], [0.0, 11.81, 0.0], [0.0, 0.0, 32.705]], "sites_fractional": [["In", 0.9921, 0.9594, 0.4556], ["In", 0.2932, 0.2934, 0.4499], ["In", 0.0427, 0.5527, 0.4435], ["In", 0.2817, 0.7519, 0.4596], ["In", 0.4926, 0.0312, 0.45], ["In", 0.7341, 0.2292, 0.4501], ["In", 0.5232, 0.5227, 0.448], ["In", 0.7182, 0.742, 0.4432], ["P", 0.134, 0.388, 0.4084], ["P", 0.3724, 0.1446, 0.4024], ["P", 0.1386, 0.8662, 0.4098], ["P", 0.3765, 0.6256, 0.4063], ["P", 0.6326, 0.3734, 0.4055], ["P", 0.8899, 0.1254, 0.4107], ["P", 0.6015, 0.8839, 0.4029], ["P", 0.8772, 0.6338, 0.4061], ["In", 0.0025, 0.2542, 0.3627], ["In", 0.2487, 0.0004, 0.3623], ["In", 0.0068, 0.7575, 0.3607], ["In", 0.2543, 0.5049, 0.3592], ["In", 0.507, 0.2567, 0.3585], ["In", 0.7518, 0.0015, 0.3639], ["In", 0.495, 0.7487, 0.359], ["In", 0.7569, 0.5003, 0.3609], ["P", 0.125, 0.125, 0.316], ["P", 0.375, 0.375, 0.316], ["P", 0.125, 0.625, 0.316], ["P", 0.375, 0.875, 0.316], ["P", 0.625, 0.125, 0.316], ["P", 0.875, 0.375, 0.316], ["P", 0.625, 0.625, 0.316], ["P", 0.875, 0.875, 0.316], ["In", 0.0, 0.0, 0.2708], ["In", 0.25, 0.25, 0.2708], ["In", 0.0, 0.5, 0.2708], ["In", 0.25, 0.75, 0.2708], ["In", 0.5, 0.0, 0.2708], ["In", 0.75, 0.25, 0.2708], ["In", 0.5, 0.5, 0.2708], ["In", 0.75, 0.75, 0.2708], ["P", 0.125, 0.375, 0.2257], ["P", 0.375, 0.125, 0.2257], ["P", 0.125, 0.875, 0.2257], ["P", 0.375, 0.625, 0.2257], ["P", 0.625, 0.375, 0.2257], ["P", 0.875, 0.125, 0.2257], ["P", 0.625, 0.875, 0.2257], ["P", 0.875, 0.625, 0.2257], ["In", 0.0, 0.25, 0.1806], ["In", 0.25, 0.0, 0.1806], ["In", 0.0, 0.75, 0.1806], ["In", 0.25, 0.5, 0.1806], ["In", 0.5, 0.25, 0.1806], ["In", 0.75, 0.0, 0.1806], ["In", 0.5, 0.75, 0.1806], ["In", 0.75, 0.5, 0.1806], ["P", 0.125, 0.125, 0.1354], ["P", 0.375, 0.375, 0.1354], ["P", 0.125, 0.625, 0.1354], ["P", 0.375, 0.875, 0.1354], ["P", 0.625, 0.125, 0.1354], ["P", 0.875, 0.375, 0.1354], ["P", 0.625, 0.625, 0.1354], ["P", 0.875, 0.875, 0.1354], ["In", 0.0026, 0.9971, 0.0872], ["In", 0.2468, 0.2498, 0.0912], ["In", 0.9962, 0.5013, 0.0901], ["In", 0.2484, 0.7526, 0.0911], ["In", 0.5038, 0.9951, 0.0913], ["In", 0.7495, 0.253, 0.0901], ["In", 0.5041, 0.4993, 0.0904], ["In", 0.7546, 0.7412, 0.0876], ["P", 0.125, 0.3773, 0.0472], ["P", 0.3646, 0.1103, 0.0488], ["P", 0.1227, 0.8605, 0.0417], ["P", 0.3812, 0.6333, 0.0483], ["P", 0.6294, 0.3794, 0.0453], ["P", 0.8794, 0.1338, 0.0447], ["P", 0.6228, 0.8684, 0.0455], ["P", 0.8626, 0.5984, 0.0406], ["In", 0.0096, 0.2541, 0.9998], ["In", 0.2746, 0.9663, 0.0019], ["In", 0.9946, 0.7188, 0.9995], ["In", 0.2525, 0.5093, 0.0078], ["In", 0.4858, 0.2488, 0.0132], ["In", 0.7449, 0.0041, 0.0061], ["In", 0.4949, 0.7516, 0.9983], ["In", 0.7699, 0.4471, 0.9854], ["O", 0.0466, 0.0773, 0.5035], ["Ti", 0.0062, 0.7391, 0.8783], ["O", 0.1322, 0.0996, 0.8842], ["Si", 0.9256, 0.3066, 0.9126], ["O", 0.2487, 0.6077, 0.8197], ["O", 0.1316, 0.5005, 0.895], ["O", 0.8843, 0.101, 0.7437], ["O", 0.1227, 0.6856, 0.7396], ["O", 0.0147, 0.3847, 0.6001], ["O", 0.4029, 0.2495, 0.7024], ["O", 0.1897, 0.3495, 0.8352], ["O", 0.2827, 0.3391, 0.9067], ["O", 0.4886, 0.3787, 0.63], ["O", 0.3031, 0.8162, 0.7978], ["Si", 0.8103, 0.9329, 0.6153], ["O", 0.7664, 0.7065, 0.5649], ["Si", 0.2094, 0.0361, 0.8502], ["Si", 0.5715, 0.2707, 0.6271], ["O", 0.2339, 0.9099, 0.8685], ["O", 0.8626, 0.9076, 0.7985], ["O", 0.2133, 0.6827, 0.6454], ["Si", 0.3749, 0.3974, 0.6025], ["O", 0.3536, 0.7336, 0.5886], ["O", 0.438, 0.3801, 0.4751], ["Ti", 0.853, 0.95, 0.7468], ["O", 0.6727, 0.2762, 0.6598], ["Ti", 0.4013, 0.3963, 0.9372], ["Ti", 0.1611, 0.0436, 0.6725], ["O", 0.0882, 0.178, 0.5654], ["O", 0.8107, 0.3019, 0.7228], ["Ti", 0.6374, 0.731, 0.837], ["O", 0.3015, 0.5452, 0.9442], ["O", 0.9763, 0.8341, 0.5033], ["O", 0.9521, 0.6389, 0.7807], ["O", 0.373, 0.381, 0.992], ["O", 0.2498, 0.0018, 0.9405], ["Ti", 0.2541, 0.7436, 0.8445], ["Si", 0.8266, 0.9213, 0.8453], ["Ti", 0.0888, 0.7634, 0.6349], ["O", 0.5621, 0.8483, 0.6671], ["Si", 0.1723, 0.117, 0.7666], ["O", 0.4669, 0.961, 0.7978], ["O", 0.6266, 0.2624, 0.5806], ["O", 0.8423, 0.3533, 0.8773], ["Si", 0.455, 0.0362, 0.8395], ["O", 0.2611, 0.0705, 0.5307], ["Si", 0.8931, 0.4447, 0.6082], ["O", 0.646, 0.6139, 0.4741], ["O", 0.3668, 0.7512, 0.8857], ["O", 0.6694, 0.1366, 0.908], ["O", 0.5502, 0.133, 0.8355], ["O", 0.1165, 0.9141, 0.6487], ["O", 0.6006, 0.6693, 0.7123], ["O", 0.2634, 0.3204, 0.6137], ["O", 0.8182, 0.9026, 0.4498], ["O", 0.412, 0.358, 0.5571], ["O", 0.7131, 0.3052, 0.9563], ["Si", 0.4282, 0.1329, 0.6774], ["O", 0.7582, 0.9975, 0.6542], ["O", 0.4913, 0.2726, 0.7769], ["O", 0.6862, 0.4742, 0.6963], ["O", 0.9051, 0.5803, 0.6052], ["O", 0.1134, 0.5985, 0.9734], ["Ti", 0.6354, 0.9671, 0.6884], ["O", 0.8165, 0.0547, 0.857], ["O", 0.6167, 0.1195, 0.9863], ["O", 0.2934, 0.3627, 0.7625], ["O", 0.0296, 0.9767, 0.9416], ["Ti", 0.1184, 0.2738, 0.6109], ["Si", 0.1293, 0.0675, 0.9324], ["O", 0.0658, 0.7424, 0.5795], ["O", 0.6779, 0.3106, 0.5093], ["O", 0.7056, 0.9215, 0.7333], ["Si", 0.3759, 0.2582, 0.7514], ["Si", 0.8548, 0.6071, 0.8135], ["O", 0.3078, 0.141, 0.7615], ["O", 0.7207, 0.6427, 0.6436], ["O", 0.8205, 0.4767, 0.8117], ["Si", 0.3363, 0.654, 0.6279], ["O", 0.8237, 0.6438, 0.7157], ["Si", 0.7956, 0.089, 0.9038], ["Si", 0.8149, 0.2099, 0.7595], ["O", 0.0979, 0.4668, 0.7759], ["O", 0.7331, 0.558, 0.9413], ["O", 0.8443, 0.2158, 0.5538], ["Ti", 0.9338, 0.0932, 0.5499], ["Si", 0.8153, 0.6826, 0.611], ["Si", 0.308, 0.949, 0.5168], ["O", 0.4946, 0.2554, 0.9447], ["O", 0.8381, 0.0218, 0.516], ["O", 0.8056, 0.976, 0.9339], ["O", 0.3857, 0.8612, 0.968], ["O", 0.1295, 0.0498, 0.7261], ["O", 0.1463, 0.0393, 0.8063], ["Si", 0.6113, 0.5913, 0.9233], ["O", 0.1301, 0.6481, 0.4852], ["Si", 0.5967, 0.2235, 0.8028], ["Ti", 0.9685, 0.7045, 0.7227], ["O", 0.8922, 0.1738, 0.9206], ["Si", 0.9187, 0.9007, 0.9484], ["O", 0.3897, 0.7068, 0.5074], ["O", 0.9516, 0.7688, 0.9376], ["Si", 0.7387, 0.3021, 0.5547], ["Ti", 0.5028, 0.2967, 0.5172], ["Ti", 0.0849, 0.7595, 0.5253], ["Si", 0.4306, 0.8345, 0.7823], ["Si", 0.1715, 0.3575, 0.7864], ["O", 0.6808, 0.8578, 0.5072], ["Si", 0.6252, 0.2081, 0.9471], ["O", 0.4662, 0.9631, 0.8819], ["O", 0.0028, 0.6838, 0.669], ["O", 0.0538, 0.3036, 0.8963], ["O", 0.9282, 0.3683, 0.9579], ["O", 0.0918, 0.7444, 0.8309], ["Si", 0.748, 0.9646, 0.4859], ["Ti", 0.3571, 0.8852, 0.9099], ["Si", 0.1539, 0.1507, 0.5217], ["O", 0.3125, 0.0647, 0.6672], ["Ti", 0.1173, 0.6191, 0.7876], ["O", 0.2038, 0.8584, 0.5166], ["Si", 0.6767, 0.8055, 0.554], ["O", 0.6636, 0.0663, 0.471], ["O", 0.4925, 0.1611, 0.634], ["O", 0.6646, 0.3219, 0.8277], ["O", 0.521, 0.4848, 0.9253], ["O", 0.3529, 0.9372, 0.4699], ["Si", 0.1668, 0.371, 0.8829], ["O", 0.6239, 0.6244, 0.875], ["O", 0.7073, 0.9134, 0.5828], ["O", 0.4695, 0.1642, 0.5002], ["O", 0.8847, 0.8857, 0.9964], ["O", 0.9113, 0.0096, 0.5948], ["O", 0.1883, 0.2618, 0.4981], ["O", 0.5134, 0.7465, 0.8055], ["O", 0.7075, 0.8603, 0.8553], ["O", 0.3315, 0.097, 0.844], ["O", 0.521, 0.0618, 0.7029], ["O", 0.5561, 0.7501, 0.561], ["O", 0.8649, 0.8079, 0.6248], ["Si", 0.1783, 0.5907, 0.9286], ["O", 0.1552, 0.7093, 0.9046], ["O", 0.7942, 0.4146, 0.5742], ["O", 0.8662, 0.2658, 0.8009], ["Si", 0.7103, 0.6092, 0.6927], ["O", 0.8554, 0.4005, 0.6526], ["O", 0.124, 0.1646, 0.9666], ["Si", 0.7985, 0.3541, 0.8305], ["O", 0.6863, 0.169, 0.7705], ["O", 0.0949, 0.1741, 0.6501], ["Si", 0.502, 0.7503, 0.6951], ["O", 0.3411, 0.5267, 0.6098], ["O", 0.7445, 0.6808, 0.8026], ["O", 0.9067, 0.6368, 0.8589], ["O", 0.1119, 0.2399, 0.7708], ["Si", 0.4252, 0.7691, 0.549], ["O", 0.9318, 0.8745, 0.8725], ["O", 0.4399, 0.8137, 0.733], ["O", 0.4235, 0.6762, 0.6649], ["O", 0.4076, 0.9074, 0.5465], ["O", 0.5625, 0.7008, 0.9464], ["Si", 0.7562, 0.3632, 0.684], ["O", 0.9479, 0.8564, 0.7209]]}, "definitions": "The barrier for holes is the channel's valence edge less the insulator's, and that for electrons is the insulator's conduction edge less the channel's. By our own rule, the glass's valence edge passes over one filled level for every 20 anions, which in oxides usually puts it 0.2 to 0.7 eV under the highest, and with nitrogen can put it further. Its conduction edge passes over up to as many empty levels that are spread over fewer than ten atoms.", "run_times": ["r²SCAN and HSE06 on the channel's crystal in our DFT code (8 atoms): 28 s on 16 vCPUs (AMD EPYC).", "melt, quench and vibrations of the glass with PET-MAD, 6 runs (111 atoms): 951 to 2,157 s each on 4 vCPUs (AMD EPYC, Intel Xeon).", "r²SCAN relaxation of the glass in our DFT code, 6 runs (111 atoms): 108 to 285 s each on 16 vCPUs (AMD EPYC).", "levels of the glass in our DFT code, once with HSE06 and twice with dielectric-dependent PBE0, 6 runs (111 atoms): 272 to 908 s each on 16 vCPUs (AMD EPYC, Intel Xeon).", "melt and quench of the insulator on the channel with PET-MAD, 10 runs (250 atoms): 1,313 to 2,666 s each on 16 vCPUs (AMD EPYC).", "r²SCAN relaxation of the stack in our DFT code, 10 runs (250 atoms): 185 to 471 s each on 16 vCPUs (AMD EPYC, Intel Xeon)."]}